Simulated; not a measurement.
{"material": "amorphous HfTiO₄ on GaP", "family": "amorphous insulators on silicon, germanium and other cubic channels", "design": {"channel": "GaP", "host": "Ti", "guest": "Hf", "share": 0.5, "nitrogen": 0}, "what": "one periodic stack of amorphous HfTiO₄ and GaP(001), with two interfaces", "formula": "Ga48Hf20Ti20O92P40", "method": "A stack is periodic, with two abrupt interfaces on GaP(001), and has no native oxide, interlayer, hydrogen or fixed charge. Both of the channel's faces end in Ga. The insulator has just enough extra anions to take the electrons of the faces' cut bonds. The insulator was melted and quenched between the faces by the learned potential PET-MAD, with every mass set to 25 u, under restraints that keep the channel whole, its back bonds free of anions, the anions apart and the film unpolarised. Then r²SCAN relaxed it for up to about eight steps at one k-point, with the channel's inner planes held, and lined up the two sides by the potentials at their atoms. The insulator's edges are medians over 6 cells of the glass alone, which PET-MAD quenched and r²SCAN relaxed. They are from PBE0 with 1/ε∞ of exact exchange, in one snapshot of PET-MAD's zero-point and 300 K vibrations. The channel's edges are HSE06's at r²SCAN's lattice, with the valence edge raised as spin–orbit coupling raises r²SCAN's. The code is our DFT code, but for the channel's lattice and spin–orbit shift and the glass's ε∞, which are VASP's.", "check_against_measurements": {"summary": "This method failed its check, against internal photoemission from one group on 12 channels and photoemission from seven groups on silicon. Between channels, a change in the insulator's conduction edge over the channel's valence edge was 0.68 eV off (root mean square), where 0.5 was allowed and predicting no change gives 0.70. A change of insulator was 0.69 eV off for electrons, against 0.64, and 0.87 for holes, against 0.92. Without silica, both were about twice as far off as predicting no change. Against internal photoemission, the conduction edges of insulators other than silica lay 0.5 eV too low on silicon, on average, and 0.5 eV too high on germanium. Barriers for holes were 0.7 eV too high on average, and Al₂O₃'s and HfO₂'s on silicon 0.9 to 2.3 eV too high. Nine of the alloy channels weren't compared, SiGe among them. The channel's gap, which the barrier for electrons subtracts, is unchecked, as are the density, the permittivity and the bonds.", "properties": {}}, "caveats": ["The potential feels no long-range field, and it sets where the ions near the interface end up, and so the interface's dipole. Melting eight pairs again in r²SCAN moved their mean barriers by up to 0.7 eV, and the standard errors leave that out.", "A stack has a gap if r²SCAN gives it over 0.3 eV at its one k-point. The others are averaged in, and the mean is unsound if they are the majority.", "By our own rule, a cell is partly crystallised if its cations' strongest Bragg peak is over half a perfect crystal's. Glassy ones have 0.15 to 0.4 of it, and some lie between.", "The hybrid's gaps of these glasses can miss those of real films by about 2 eV either way. Silica's is 9.9 eV against a measured 8.9 (Afanas'ev and Stesmans, 2000)."], "this_stack": {"electron_barrier_ev": 0.585, "hole_barrier_ev": 2.31, "r2scan_gap_at_one_k_point_ev": 1.744}, "mean_of_all_stacks": {"electron_barrier_ev": 0.524, "hole_barrier_ev": 2.368, "percent_with_a_gap": 100.0}, "partly_crystallised": false, "strongest_bragg_peak_of_the_cations": 0.289, "mean_atom_of_the_channel_faces": {"bonds_to_insulator_anions": 2.0, "bonds_to_insulator_cations": 0.0, "bonds_along_the_face": 0.0, "share_with_under_four_bonds": 0.062}, "largest_force_left_ev_angstrom": 0.062, "quench_ps": 14.1, "structure_from_learned_potential": {"lattice_angstrom": [[10.9, 0.0, 0.0], [0.0, 10.9, 0.0], [0.0, 0.0, 29.792]], "sites_fractional": [["Ga", 0.9774, 0.9685, 0.4528], ["Ga", 0.264, 0.2656, 0.4579], ["Ga", 0.0177, 0.5152, 0.4582], ["Ga", 0.2434, 0.7435, 0.4478], ["Ga", 0.5234, 0.0308, 0.4626], ["Ga", 0.7328, 0.2449, 0.4623], ["Ga", 0.4737, 0.493, 0.4746], ["Ga", 0.7329, 0.7668, 0.4597], ["P", 0.1208, 0.3717, 0.4117], ["P", 0.3823, 0.1308, 0.4135], ["P", 0.1209, 0.8743, 0.4066], ["P", 0.3874, 0.6228, 0.4115], ["P", 0.6167, 0.3803, 0.4178], ["P", 0.8712, 0.126, 0.4152], ["P", 0.6197, 0.8885, 0.4113], ["P", 0.8635, 0.6236, 0.4177], ["Ga", 0.9968, 0.2478, 0.3669], ["Ga", 0.2544, 0.0048, 0.3662], ["Ga", 0.9909, 0.7424, 0.366], ["Ga", 0.2527, 0.5, 0.3672], ["Ga", 0.5056, 0.2549, 0.3671], ["Ga", 0.7516, 0.0036, 0.366], ["Ga", 0.5014, 0.753, 0.3661], ["Ga", 0.7458, 0.4955, 0.3693], ["P", 0.125, 0.125, 0.3201], ["P", 0.375, 0.375, 0.3201], ["P", 0.125, 0.625, 0.3201], ["P", 0.375, 0.875, 0.3201], ["P", 0.625, 0.125, 0.3201], ["P", 0.875, 0.375, 0.3201], ["P", 0.625, 0.625, 0.3201], ["P", 0.875, 0.875, 0.3201], ["Ga", 0.0, 0.0, 0.2744], ["Ga", 0.25, 0.25, 0.2744], ["Ga", 0.0, 0.5, 0.2744], ["Ga", 0.25, 0.75, 0.2744], ["Ga", 0.5, 0.0, 0.2744], ["Ga", 0.75, 0.25, 0.2744], ["Ga", 0.5, 0.5, 0.2744], ["Ga", 0.75, 0.75, 0.2744], ["P", 0.125, 0.375, 0.2287], ["P", 0.375, 0.125, 0.2287], ["P", 0.125, 0.875, 0.2287], ["P", 0.375, 0.625, 0.2287], ["P", 0.625, 0.375, 0.2287], ["P", 0.875, 0.125, 0.2287], ["P", 0.625, 0.875, 0.2287], ["P", 0.875, 0.625, 0.2287], ["Ga", 0.0, 0.25, 0.1829], ["Ga", 0.25, 0.0, 0.1829], ["Ga", 0.0, 0.75, 0.1829], ["Ga", 0.25, 0.5, 0.1829], ["Ga", 0.5, 0.25, 0.1829], ["Ga", 0.75, 0.0, 0.1829], ["Ga", 0.5, 0.75, 0.1829], ["Ga", 0.75, 0.5, 0.1829], ["P", 0.125, 0.125, 0.1372], ["P", 0.375, 0.375, 0.1372], ["P", 0.125, 0.625, 0.1372], ["P", 0.375, 0.875, 0.1372], ["P", 0.625, 0.125, 0.1372], ["P", 0.875, 0.375, 0.1372], ["P", 0.625, 0.625, 0.1372], ["P", 0.875, 0.875, 0.1372], ["Ga", 0.9994, 0.0002, 0.0915], ["Ga", 0.2483, 0.2504, 0.091], ["Ga", 0.0002, 0.5013, 0.0912], ["Ga", 0.2498, 0.7501, 0.0917], ["Ga", 0.4981, 0.0038, 0.0913], ["Ga", 0.7492, 0.2484, 0.09], ["Ga", 0.5016, 0.4965, 0.0925], ["Ga", 0.7535, 0.7491, 0.0905], ["P", 0.1251, 0.3763, 0.0461], ["P", 0.377, 0.1345, 0.0416], ["P", 0.1165, 0.8679, 0.0442], ["P", 0.3781, 0.6233, 0.0489], ["P", 0.616, 0.3689, 0.044], ["P", 0.8804, 0.1267, 0.0452], ["P", 0.6245, 0.8792, 0.0475], ["P", 0.8775, 0.6217, 0.0435], ["Ga", 0.9815, 0.2749, 0.0003], ["Ga", 0.2534, 0.9918, 0.0079], ["Ga", 0.0227, 0.7167, 0.9956], ["Ga", 0.2594, 0.497, 0.0026], ["Ga", 0.4778, 0.2805, 0.9906], ["Ga", 0.7573, 0.9955, 0.0032], ["Ga", 0.5244, 0.7271, 0.0076], ["Ga", 0.7393, 0.497, 0.0011], ["O", 0.5305, 0.3752, 0.7544], ["O", 0.0044, 0.2264, 0.5819], ["O", 0.4575, 0.5899, 0.7252], ["O", 0.7534, 0.9534, 0.5482], ["Ti", 0.8485, 0.9496, 0.6497], ["O", 0.2339, 0.1401, 0.4997], ["Hf", 0.8199, 0.6364, 0.6142], ["O", 0.6292, 0.2441, 0.5916], ["O", 0.1884, 0.651, 0.569], ["O", 0.6442, 0.6315, 0.9808], ["Hf", 0.2938, 0.1879, 0.696], ["O", 0.9963, 0.8351, 0.7026], ["O", 0.2331, 0.9912, 0.5812], ["O", 0.2473, 0.8994, 0.7408], ["O", 0.1509, 0.0481, 0.8034], ["O", 0.5377, 0.7874, 0.8674], ["O", 0.4381, 0.8009, 0.5828], ["O", 0.9891, 0.2784, 0.8537], ["O", 0.2194, 0.2355, 0.6333], ["Hf", 0.6219, 0.0679, 0.5621], ["O", 0.8739, 0.7944, 0.8321], ["O", 0.8467, 0.3659, 0.9784], ["O", 0.3238, 0.4102, 0.4813], ["O", 0.5047, 0.042, 0.6165], ["O", 0.1496, 0.6072, 0.9781], ["O", 0.7939, 0.4284, 0.7757], ["O", 0.4976, 0.2466, 0.9275], ["O", 0.0673, 0.2297, 0.9496], ["Hf", 0.1102, 0.2327, 0.8014], ["O", 0.3711, 0.4019, 0.9692], ["Ti", 0.2321, 0.5426, 0.5235], ["O", 0.2796, 0.7615, 0.6587], ["Hf", 0.8621, 0.8403, 0.9038], ["O", 0.9106, 0.6429, 0.7628], ["O", 0.5016, 0.0043, 0.9002], ["Ti", 0.9975, 0.9076, 0.8206], ["O", 0.4468, 0.4382, 0.6209], ["O", 0.4912, 0.9693, 0.5208], ["O", 0.1355, 0.1775, 0.7317], ["O", 0.9209, 0.2218, 0.7804], ["O", 0.4704, 0.743, 0.9487], ["Hf", 0.8122, 0.6168, 0.8186], ["O", 0.1901, 0.5007, 0.6453], ["O", 0.5847, 0.0934, 0.7273], ["O", 0.722, 0.9813, 0.8805], ["O", 0.2834, 0.9474, 0.9526], ["O", 0.6336, 0.6079, 0.8065], ["Ti", 0.2823, 0.3857, 0.6165], ["O", 0.4769, 0.862, 0.6863], ["Hf", 0.087, 0.989, 0.7242], ["Hf", 0.6375, 0.1888, 0.659], ["Hf", 0.0895, 0.0933, 0.6151], ["O", 0.8693, 0.8568, 0.4789], ["O", 0.5735, 0.4523, 0.5217], ["Hf", 0.3767, 0.8582, 0.9081], ["O", 0.3033, 0.8504, 0.4932], ["O", 0.8321, 0.2914, 0.5087], ["Ti", 0.8136, 0.3876, 0.9144], ["O", 0.2488, 0.7068, 0.8975], ["Hf", 0.3756, 0.9173, 0.629], ["O", 0.2371, 0.0239, 0.6678], ["Hf", 0.8216, 0.4089, 0.7106], ["Ti", 0.4601, 0.7847, 0.5242], ["Ti", 0.5112, 0.2195, 0.7884], ["Hf", 0.4818, 0.5199, 0.799], ["Ti", 0.6242, 0.1217, 0.9124], ["O", 0.6596, 0.3858, 0.6682], ["O", 0.7837, 0.2187, 0.7033], ["Hf", 0.3292, 0.9879, 0.7939], ["O", 0.4584, 0.3324, 0.8305], ["Ti", 0.9766, 0.6726, 0.7087], ["O", 0.8253, 0.4585, 0.8555], ["Hf", 0.3539, 0.7492, 0.7243], ["Ti", 0.8989, 0.8776, 0.5441], ["Ti", 0.8225, 0.307, 0.8211], ["Ti", 0.0942, 0.3228, 0.9013], ["Ti", 0.2182, 0.9886, 0.5195], ["O", 0.6783, 0.4652, 0.9297], ["O", 0.6455, 0.6004, 0.6074], ["O", 0.8223, 0.4478, 0.5854], ["O", 0.3337, 0.6391, 0.7965], ["O", 0.1462, 0.6237, 0.4755], ["O", 0.0858, 0.6068, 0.8511], ["O", 0.8278, 0.5789, 0.6829], ["O", 0.3023, 0.3803, 0.7021], ["O", 0.0025, 0.4184, 0.7053], ["O", 0.8848, 0.7212, 0.5574], ["O", 0.6262, 0.1417, 0.4939], ["Hf", 0.7872, 0.0922, 0.7548], ["O", 0.8342, 0.8932, 0.9658], ["O", 0.4658, 0.24, 0.6761], ["O", 0.9912, 0.7226, 0.9337], ["O", 0.6808, 0.9438, 0.7876], ["O", 0.6644, 0.1034, 0.968], ["O", 0.6903, 0.2048, 0.7997], ["O", 0.9891, 0.4562, 0.9172], ["O", 0.9708, 0.9519, 0.5974], ["O", 0.7557, 0.6838, 0.8894], ["O", 0.7874, 0.8076, 0.636], ["O", 0.7423, 0.0624, 0.6256], ["Ti", 0.5928, 0.9282, 0.7301], ["O", 0.4664, 0.5247, 0.875], ["Hf", 0.4863, 0.4312, 0.6899], ["O", 0.4624, 0.8589, 0.769], ["Ti", 0.1664, 0.6581, 0.6283], ["O", 0.382, 0.6221, 0.5143], ["O", 0.1117, 0.8015, 0.8024], ["O", 0.216, 0.4528, 0.9101], ["O", 0.9897, 0.0619, 0.6715], ["O", 0.0315, 0.4541, 0.5168], ["Ti", 0.1052, 0.5951, 0.9116], ["Hf", 0.3763, 0.3658, 0.8939], ["Hf", 0.5919, 0.6334, 0.911], ["O", 0.9924, 0.9518, 0.8781], ["O", 0.2414, 0.4049, 0.5611], ["O", 0.0068, 0.6641, 0.6404], ["O", 0.607, 0.7394, 0.501], ["O", 0.1515, 0.6289, 0.7214], ["O", 0.2295, 0.2635, 0.8634], ["O", 0.3063, 0.8769, 0.8456], ["Hf", 0.6207, 0.4357, 0.583], ["O", 0.751, 0.2463, 0.8874], ["O", 0.163, 0.3974, 0.7787], ["Ti", 0.2172, 0.7087, 0.835], ["O", 0.3626, 0.1618, 0.7616], ["Ti", 0.1548, 0.4587, 0.7224], ["O", 0.4913, 0.0668, 0.8206], ["Ti", 0.5956, 0.9316, 0.8442], ["Ti", 0.9296, 0.3522, 0.55], ["O", 0.0524, 0.9638, 0.5114], ["O", 0.7551, 0.9506, 0.7068], ["O", 0.94, 0.9914, 0.7688]]}, "structure_after_r2scan": {"lattice_angstrom": [[10.9, 0.0, 0.0], [0.0, 10.9, 0.0], [0.0, 0.0, 29.792]], "sites_fractional": [["Ga", 0.981, 0.968, 0.4521], ["Ga", 0.2646, 0.2638, 0.4579], ["Ga", 0.0199, 0.5151, 0.458], ["Ga", 0.2446, 0.7425, 0.4468], ["Ga", 0.5246, 0.0276, 0.4622], ["Ga", 0.7339, 0.2405, 0.4611], ["Ga", 0.475, 0.4906, 0.4736], ["Ga", 0.7359, 0.7647, 0.4593], ["P", 0.1213, 0.3704, 0.4117], ["P", 0.3838, 0.1302, 0.4133], ["P", 0.1225, 0.8739, 0.4056], ["P", 0.3884, 0.6211, 0.4111], ["P", 0.6174, 0.3785, 0.4175], ["P", 0.8729, 0.1242, 0.4146], ["P", 0.6209, 0.8868, 0.411], ["P", 0.865, 0.622, 0.4174], ["Ga", 0.997, 0.2478, 0.3666], ["Ga", 0.2556, 0.0055, 0.366], ["Ga", 0.9909, 0.7421, 0.366], ["Ga", 0.2523, 0.4992, 0.3671], ["Ga", 0.5056, 0.2545, 0.3668], ["Ga", 0.7517, 0.0028, 0.3658], ["Ga", 0.5015, 0.7525, 0.3659], ["Ga", 0.7458, 0.4949, 0.369], ["P", 0.125, 0.125, 0.3201], ["P", 0.375, 0.375, 0.3201], ["P", 0.125, 0.625, 0.3201], ["P", 0.375, 0.875, 0.3201], ["P", 0.625, 0.125, 0.3201], ["P", 0.875, 0.375, 0.3201], ["P", 0.625, 0.625, 0.3201], ["P", 0.875, 0.875, 0.3201], ["Ga", 0.0, 0.0, 0.2744], ["Ga", 0.25, 0.25, 0.2744], ["Ga", 0.0, 0.5, 0.2744], ["Ga", 0.25, 0.75, 0.2744], ["Ga", 0.5, 0.0, 0.2744], ["Ga", 0.75, 0.25, 0.2744], ["Ga", 0.5, 0.5, 0.2744], ["Ga", 0.75, 0.75, 0.2744], ["P", 0.125, 0.375, 0.2287], ["P", 0.375, 0.125, 0.2287], ["P", 0.125, 0.875, 0.2287], ["P", 0.375, 0.625, 0.2287], ["P", 0.625, 0.375, 0.2287], ["P", 0.875, 0.125, 0.2287], ["P", 0.625, 0.875, 0.2287], ["P", 0.875, 0.625, 0.2287], ["Ga", 0.0, 0.25, 0.1829], ["Ga", 0.25, 0.0, 0.1829], ["Ga", 0.0, 0.75, 0.1829], ["Ga", 0.25, 0.5, 0.1829], ["Ga", 0.5, 0.25, 0.1829], ["Ga", 0.75, 0.0, 0.1829], ["Ga", 0.5, 0.75, 0.1829], ["Ga", 0.75, 0.5, 0.1829], ["P", 0.125, 0.125, 0.1372], ["P", 0.375, 0.375, 0.1372], ["P", 0.125, 0.625, 0.1372], ["P", 0.375, 0.875, 0.1372], ["P", 0.625, 0.125, 0.1372], ["P", 0.875, 0.375, 0.1372], ["P", 0.625, 0.625, 0.1372], ["P", 0.875, 0.875, 0.1372], ["Ga", 0.9988, 0.0016, 0.091], ["Ga", 0.2475, 0.251, 0.0906], ["Ga", 0.0011, 0.501, 0.0915], ["Ga", 0.2503, 0.7499, 0.0914], ["Ga", 0.4979, 0.0032, 0.0908], ["Ga", 0.7486, 0.2485, 0.0903], ["Ga", 0.5004, 0.497, 0.0923], ["Ga", 0.7522, 0.7508, 0.0911], ["P", 0.1231, 0.3764, 0.0447], ["P", 0.3782, 0.1357, 0.0409], ["P", 0.1175, 0.8693, 0.0436], ["P", 0.3784, 0.6229, 0.0474], ["P", 0.6156, 0.3687, 0.044], ["P", 0.8791, 0.1294, 0.0441], ["P", 0.6238, 0.8772, 0.0464], ["P", 0.8798, 0.6263, 0.0445], ["Ga", 0.9748, 0.2808, 0.9981], ["Ga", 0.2532, 0.9942, 0.0067], ["Ga", 0.0239, 0.7196, 0.995], ["Ga", 0.2582, 0.4968, 0.0009], ["Ga", 0.4793, 0.2803, 0.9893], ["Ga", 0.7559, 0.9965, 0.0027], ["Ga", 0.5287, 0.7219, 0.0055], ["Ga", 0.7437, 0.5002, 0.0048], ["O", 0.5304, 0.3742, 0.7535], ["O", 0.0068, 0.222, 0.5781], ["O", 0.4586, 0.5879, 0.7229], ["O", 0.7555, 0.9483, 0.5463], ["Ti", 0.8542, 0.9415, 0.6488], ["O", 0.2369, 0.1354, 0.4989], ["Hf", 0.8208, 0.6304, 0.6102], ["O", 0.6314, 0.2379, 0.59], ["O", 0.1941, 0.6506, 0.569], ["O", 0.6457, 0.6218, 0.978], ["Hf", 0.2953, 0.1853, 0.6952], ["O", 0.9894, 0.8406, 0.6951], ["O", 0.2359, 0.9865, 0.5804], ["O", 0.2509, 0.8991, 0.7409], ["O", 0.1596, 0.0534, 0.8092], ["O", 0.5406, 0.789, 0.8654], ["O", 0.4388, 0.7969, 0.5823], ["O", 0.9919, 0.2861, 0.851], ["O", 0.2197, 0.2316, 0.6322], ["Hf", 0.6245, 0.0628, 0.5613], ["O", 0.8799, 0.7988, 0.8318], ["O", 0.8405, 0.3754, 0.9759], ["O", 0.3245, 0.4087, 0.481], ["O", 0.5066, 0.0384, 0.616], ["O", 0.1488, 0.6095, 0.9774], ["O", 0.8036, 0.4263, 0.7709], ["O", 0.4984, 0.2472, 0.9262], ["O", 0.0597, 0.2349, 0.9474], ["Hf", 0.1138, 0.2331, 0.8007], ["O", 0.3721, 0.4019, 0.9678], ["Ti", 0.2336, 0.5408, 0.5231], ["O", 0.2802, 0.7594, 0.6602], ["Hf", 0.8641, 0.8436, 0.9032], ["O", 0.8909, 0.6596, 0.7589], ["O", 0.5048, 0.0046, 0.8998], ["Ti", 0.0042, 0.9133, 0.821], ["O", 0.4471, 0.4322, 0.6197], ["O", 0.4926, 0.9654, 0.5203], ["O", 0.1407, 0.1657, 0.7324], ["O", 0.9254, 0.2173, 0.7791], ["O", 0.4742, 0.7433, 0.9469], ["Hf", 0.8115, 0.6231, 0.8179], ["O", 0.1879, 0.499, 0.6444], ["O", 0.5869, 0.0892, 0.7262], ["O", 0.725, 0.9839, 0.8799], ["O", 0.2841, 0.951, 0.9513], ["O", 0.6333, 0.6036, 0.8058], ["Ti", 0.2815, 0.3829, 0.6159], ["O", 0.484, 0.8598, 0.6852], ["Hf", 0.0904, 0.9833, 0.7191], ["Hf", 0.6372, 0.1809, 0.6572], ["Hf", 0.0914, 0.0916, 0.612], ["O", 0.8721, 0.8566, 0.477], ["O", 0.5728, 0.4466, 0.5211], ["Hf", 0.3786, 0.8605, 0.9076], ["O", 0.3073, 0.8479, 0.4918], ["O", 0.8367, 0.2924, 0.5056], ["Ti", 0.8071, 0.3927, 0.9112], ["O", 0.2485, 0.711, 0.8971], ["Hf", 0.3781, 0.913, 0.6281], ["O", 0.2412, 0.0204, 0.6668], ["Hf", 0.8244, 0.3973, 0.7062], ["Ti", 0.4619, 0.7812, 0.5234], ["Ti", 0.5142, 0.2215, 0.7884], ["Hf", 0.4799, 0.5192, 0.7982], ["Ti", 0.6263, 0.1242, 0.9118], ["O", 0.6594, 0.3793, 0.6659], ["O", 0.7842, 0.2097, 0.7013], ["Hf", 0.3301, 0.9909, 0.7937], ["O", 0.4622, 0.334, 0.8303], ["Ti", 0.9633, 0.6764, 0.7053], ["O", 0.8282, 0.4607, 0.8516], ["Hf", 0.3659, 0.7529, 0.7244], ["Ti", 0.9012, 0.8734, 0.5426], ["Ti", 0.8272, 0.3098, 0.8178], ["Ti", 0.092, 0.3299, 0.9], ["Ti", 0.2224, 0.9839, 0.5187], ["O", 0.6649, 0.4625, 0.9196], ["O", 0.6463, 0.5961, 0.6049], ["O", 0.8235, 0.4429, 0.5835], ["O", 0.3344, 0.6432, 0.7932], ["O", 0.1484, 0.6233, 0.475], ["O", 0.0895, 0.6094, 0.8495], ["O", 0.8336, 0.568, 0.6789], ["O", 0.3018, 0.3774, 0.6991], ["O", 0.0043, 0.3879, 0.6989], ["O", 0.8825, 0.7153, 0.5535], ["O", 0.6291, 0.1373, 0.4931], ["Hf", 0.7933, 0.0888, 0.7543], ["O", 0.8311, 0.8941, 0.9648], ["O", 0.467, 0.2346, 0.6755], ["O", 0.992, 0.7256, 0.9329], ["O", 0.6871, 0.946, 0.7874], ["O", 0.665, 0.1064, 0.9675], ["O", 0.6941, 0.2073, 0.7975], ["O", 0.9872, 0.4625, 0.9149], ["O", 0.9728, 0.9466, 0.5957], ["O", 0.757, 0.6862, 0.8874], ["O", 0.7901, 0.8007, 0.6347], ["O", 0.7447, 0.0543, 0.6247], ["Ti", 0.599, 0.9264, 0.7295], ["O", 0.4561, 0.5314, 0.8719], ["Hf", 0.4865, 0.4267, 0.689], ["O", 0.469, 0.8609, 0.7683], ["Ti", 0.1669, 0.6582, 0.628], ["O", 0.3834, 0.6194, 0.5134], ["O", 0.1159, 0.8053, 0.8022], ["O", 0.2151, 0.4573, 0.911], ["O", 0.9948, 0.0654, 0.6682], ["O", 0.0352, 0.4539, 0.5163], ["Ti", 0.1061, 0.5992, 0.911], ["Hf", 0.3758, 0.37, 0.8937], ["Hf", 0.5912, 0.6338, 0.9078], ["O", 0.9956, 0.955, 0.8788], ["O", 0.2408, 0.4019, 0.5605], ["O", 0.0064, 0.6652, 0.6362], ["O", 0.608, 0.7361, 0.4996], ["O", 0.1226, 0.6198, 0.7188], ["O", 0.2311, 0.2738, 0.8621], ["O", 0.314, 0.8758, 0.8444], ["Hf", 0.6203, 0.4297, 0.5823], ["O", 0.7537, 0.2471, 0.8862], ["O", 0.161, 0.395, 0.7738], ["Ti", 0.221, 0.7104, 0.8343], ["O", 0.3665, 0.1636, 0.761], ["Ti", 0.1467, 0.4519, 0.7171], ["O", 0.4949, 0.0681, 0.82], ["Ti", 0.5987, 0.9338, 0.8437], ["Ti", 0.9319, 0.3499, 0.5479], ["O", 0.0563, 0.9599, 0.5106], ["O", 0.761, 0.9474, 0.7065], ["O", 0.9505, 0.9901, 0.7667]]}, "definitions": "The barrier for holes is the channel's valence edge less the insulator's, and that for electrons is the insulator's conduction edge less the channel's. By our own rule, the glass's valence edge passes over one filled level for every 20 anions, which in oxides usually puts it 0.2 to 0.7 eV under the highest, and with nitrogen can put it further. Its conduction edge passes over up to as many empty levels that are spread over fewer than ten atoms.", "run_times": ["r²SCAN and HSE06 on the channel's crystal in our DFT code (8 atoms): 15 s on 16 vCPUs (AMD EPYC).", "melt, quench and vibrations of the glass with PET-MAD, 6 runs (102 atoms): 2,140 to 2,190 s each on 4 vCPUs (AMD EPYC).", "r²SCAN relaxation of the glass in our DFT code, 6 runs (102 atoms): 198 to 529 s each on 16 vCPUs (AMD EPYC, Intel Xeon).", "levels of the glass in our DFT code, once with HSE06 and twice with dielectric-dependent PBE0, 6 runs (102 atoms): 435 to 1,007 s each on 16 vCPUs (AMD EPYC, Intel Xeon).", "melt and quench of the insulator on the channel with PET-MAD, 10 runs (220 atoms): 542 to 1,390 s each on 16 vCPUs (AMD EPYC, Intel Xeon).", "r²SCAN relaxation of the stack in our DFT code, 10 runs (220 atoms): 219 to 603 s each on 16 vCPUs (AMD EPYC, Intel Xeon)."]}